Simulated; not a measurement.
{"formula": "HgCd5O6", "space_group": "C2/m", "property": "vacancy", "of": {"defect": "Cd vacancy", "site": ["Cd", "2d", 0, 0.5, 0.5], "charge": 0}, "method": {"name": "r²SCAN supercell, relaxed in a fixed cell", "program": "dft", "known_error": "In 25 pure metals the vacancy's energy was 0.3 eV from the measured one on average and up to 1.1 eV off; no alloy or metallic compound was checked, and of magnetic compounds only two oxides, whose O vacancies were 0.3 and 0.9 eV too high."}, "notes": ["It is in a supercell of 60 atoms that repeats every 9.5 Å.", "Its cell was run without spin, so no moment was looked for.", "In the compound the chemical potential of Cd is at most its element's, and wherever it is lower, the vacancy costs less by as much.", "An element's sites are numbered in the order in which the structure lists them.", "The values leave out spin–orbit coupling."], "caution": "The crystal's structure or ground state is in some doubt; see the notes after the results.", "structure": {"cell": {"a": 5.806, "b": 10.029, "c": 5.804, "beta": 109.77}, "sites": [["Hg", "2a", 0, 0, 0], ["Cd", "2d", 0, 0.5, 0.5], ["Cd", "4g", 0, 0.3333, 0], ["Cd", "4h", 0, 0.1654, 0.5], ["O", "4i", 0.2579, 0, 0.7418], ["O", "8j", 0.2459, 0.3292, 0.7474]], "relaxed_in": "r²SCAN", "starting_structure": "a calculated one from the Alexandria database"}, "values": {"formation_energy_with_its_atom_put_in_its_element_eV": 4.07, "the_same_with_no_atom_moved_eV": 5.26, "element_as": "hcp Cd (space group P6_3/mmc)", "change_of_net_moment_muB": null}, "ground_state": {"method": "r²SCAN", "program": "dft", "energy_above_hull_meV_per_atom": 39, "magnetic_order": "none"}, "notes_on_the_results": {"notes": ["Of the sites that DFT relaxed, the cheapest is Cd1.", "Relaxing moves the nearest atoms: 6 O by 0.16 to 0.34 Å outwards.", "A learned potential (PET-OMat) gave DFT its first guesses, and found no other low minimum by pushing the atoms around this vacancy. From the undistorted crystal, DFT reached the same energy. Also relaxed: Cd3, 0.04 eV higher (its largest move is O's 0.32 Å); Cd2, 0.15 eV higher (its largest move is O's 0.20 Å).", "The remaining notes are on the crystal's structure and ground state.", "The ground state's bands, in r²SCAN, touch or overlap only slightly, and that functional can close a real gap."]}, "run_times": {"this_property": ["The learned potential PET-OMat, relaxations of a supercell with a vacancy (59 atoms, 3 defect positions): 37 s on 16 vCPUs (Intel Xeon).", "r²SCAN relaxation in a fixed cell, 6 runs (24 k-points): from 31 s (60 atoms, 4 steps) to 46 s (59 atoms, 5 steps) on 16 vCPUs (AMD EPYC), summing to 3.9 min.", "r²SCAN single point, 7 runs: from 28 s (59 atoms, 24 k-points) to 3.0 min (59 atoms, 180 k-points) on 16 vCPUs, summing to 10 min.", "r²SCAN single point (12 atoms, 120 k-points): 24 s on 4 vCPUs (AMD EPYC).", "Together these used 3.9 vCPU-hours.", "Its runs, timed or not, include those on the perfect crystal, but not any shared ones behind its element's energy."]}}